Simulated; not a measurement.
{"formula": "Ni3Co3Se8", "space_group": "R-3m", "property": "optical response and colour of a metal", "method": {"name": "r²SCAN", "program": "dft", "known_error": "In our tests on 21 metals, its reflectance near 633 nm missed the measured one by 4 percentage points in the median, but by 19 to 28 in copper, TiN and AuAl₂, and in an earlier test by 38 in VN."}, "notes": ["The spectrum is that of independent particles, without local fields or spin–orbit coupling. The free electrons' damping isn't calculated, but taken as 0.1 eV. The transitions between bands are smeared by 0.1 eV, and their lifetimes, which would smooth peaks and dips, are left out.", "A reflectance is a flat surface's at normal incidence, and the colour is that of its mirror reflection in daylight. They and ε are means over polarisations. The film is free-standing and has that mean ε, and the sunlight is AM1.5G. The sphere is far smaller than the wavelength, and a value for a range is a mean over photon energy.", "The lowest plasmon is taken as the first energy at which ε₁ rises through zero with an ε₂ under 2, or under 5 if that zero is sharp. The strongest peak of energy loss can lie far higher. Over 8 eV ε₁ often grazes zero, so the plasmon can be many eV wide, and another zero could have counted. Its energy hasn't been tested against measurement."], "values": {"unscreened_plasma_energy_of_free_electrons_eV": 2.89, "polarisation_of_plasmon_and_onset": "none, as they are those of the mean ε", "lowest_plasmon_eV": 20.95, "interband_onset_eV": null, "reflectance_percent": {"450 nm": 49, "550 nm": 53, "633 nm": 52, "650 nm": 52}, "permittivity_at_633_nm": {"ε1": 1.8, "ε2": 19}, "interband_ε2": {"0.5 eV": 62, "0.75 eV": 35, "1 eV": 24, "1.25 eV": 20, "1.5 eV": 22, "2 eV": 19, "3 eV": 11, "5 eV": 5.0}, "colour_CIELAB": {"L*": 78, "a*": -1, "b*": 3, "C*": 3}, "sunlight_absorbed_by_an_opaque_piece_percent": 46, "daylight_through_a_10_nm_film_percent": 25, "width_of_hyperbolic_range_eV": 0.0, "absorption_of_a_small_sphere_in_water_um2_per_um3": {"400 to 700 nm": 18, "700 to 1350 nm": 5.8}, "mean_interband_ε2_from_800_to_2500_nm": 30}, "structure": {"cell": {"a": 6.944, "c": 17.152}, "sites": [["Ni", "3a", 0, 0, 0], ["Ni", "6c", 0, 0, 0.3744], ["Co", "9d", 0.5, 0, 0.5], ["Se", "6c", 0, 0, 0.2406], ["Se", "18h", 0.1556, 0.8444, 0.0876]], "relaxed_in": "r²SCAN", "starting_structure": "a calculated one from the Alexandria database"}, "ground_state": {"method": "r²SCAN", "program": "dft", "energy_above_hull_meV_per_atom": 0, "magnetic_order": "none"}, "notes_on_the_results": {"notes": ["The free electrons' plasma energy is 2.89 eV (2.9 across c and 3.0 along c). The mean ε₁ first rises through zero at 0.35 eV, but with an ε₂ of 52 that is too damped to count as a plasmon. The lowest zero that is sharp, or has little loss, is the plasmon at 20.95 eV.", "Up to 8 eV, the mean ε₂ of the transitions between bands has a local peak of 62 at 0.5 eV. It is already over 1 at 0.3 eV, the lowest energy that is looked at, so no onset is given. A clear window, in which it stays under 1 just above the plasmon, is looked for only where the plasmon lies under 5 eV.", "At 633 nm, depending on the polarisation, it reflects 52% across c and 50% along c, a contrast of 2 points.", "The absorption of a small sphere of it in water has no strong, clear peak between 0.5 and 5 eV, but rises to 55 μm² per μm³ by 5 eV. The sphere's plasmon needs ε₁ near −3.5 and a small ε₂.", "From 4.23 eV to 4.52 eV, ε₁ is negative for one polarisation and positive for another, and that is the widest of several such stretches. But to count as hyperbolic it has to be larger in size than ε₂ in both, and no such range is 0.05 eV wide. Within that stretch it comes nearest at 4.40 eV, where ε is 0.61 + 5.6i across c and −0.19 + 5.5i along c."]}, "run_times": {"this_property": ["r²SCAN single point with independent-particle optics (14 atoms, 320 k-points, 219 bands, k·p interpolation between the k-points): 4.8 min on 4 vCPUs (Intel Xeon)."]}}